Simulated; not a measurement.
{"formula": "Ag2Sc2PaS6", "space_group": "C2/m", "property": "band gap", "method": {"name": "HSE06, without phonons or spin–orbit coupling", "program": "dft", "known_error": "We have no test on such magnets, and in our tests on four magnetic dioxides of actinides HSE06 missed the measured gap by 0.3 eV on average."}, "notes": ["Whether the gap is direct is judged in the zone of the magnetic cell, which is twice as large as the crystal's primitive cell and folds its bands.", "Spin–orbit coupling, which is left out, splits a partly filled f shell, and may change this gap markedly.", "The remaining notes are on the crystal's structure and ground state.", "Few compounds of Pa have been made, so a missing competing phase is likelier than usual.", "A partly filled 5f shell has several states in r²SCAN, and a calculation can end in one that is up to 0.1 eV per atom above the lowest, with another gap and another ranking of the magnetic orders.", "r²SCAN puts the filled 5f levels of protactinium too high and the empty ones too low, so the real gap may be much wider than r²SCAN's.", "r²SCAN can choose the wrong magnetic order, or give one to a crystal that really has none."], "caution": "The crystal's structure or ground state is in some doubt; see the notes after the results.", "structure": {"cell": {"a": 6.675, "b": 11.618, "c": 6.497, "beta": 98.54}, "sites": [["Ag", "4g", 0, 0.1261, 0], ["Sc", "4h", 0, 0.3361, 0.5], ["Pa", "2c", 0, 0, 0.5], ["S", "4i", 0.3118, 0, 0.2778], ["S", "8j", 0.2036, 0.1757, 0.7195]], "relaxed_in": "r²SCAN", "starting_structure": "a calculated one from the Alexandria database"}, "values": {"band_gap_eV": 1.6, "gap_type": "indirect", "least_direct_gap_eV": 1.66, "band_gap_with_spin_orbit_eV": null, "sizes_of_the_largest_moments_within_atomic_spheres_μB": {"Pa": 0.88}}, "ground_state": {"method": "r²SCAN", "program": "dft", "energy_above_hull_meV_per_atom": 54, "band_gap_eV": 0.4, "band_gap_with_spin_orbit_eV": 0.31, "magnetic_order": "antiferromagnetic"}, "notes_on_the_results": {"notes": ["HSE06 with spin–orbit coupling isn't set up here for magnets. The change that the coupling makes in r²SCAN would leave a gap of 1.51 eV, but what it does to this partly filled shell there needn't hold in HSE06.", "The remaining notes are on the crystal's structure and ground state.", "The ground state's moments on protactinium are the spins alone, without the orbital moments that spin–orbit coupling brings. The real moments on protactinium, and their order, may be quite different, or they may vanish."]}, "run_times": {"this_property": ["HSE06 single point with band energies, 2 runs (22 atoms, 18 k-points, bands at 4 k-points, spin-polarised): 7.9 to 15 min each on 16 vCPUs (Intel Xeon).", "PBEsol+U single point, 2 runs (22 atoms, 9 k-points, spin-polarised): 25 s to 5.3 min each on 4 vCPUs (Intel Xeon).", "PBEsol+U search for the lowest filling of the orbitals (22 atoms, 9 k-points, spin-polarised, light settings): 4.5 min on 4 vCPUs (Intel Xeon).", "Together these used 6.8 vCPU-hours."]}}